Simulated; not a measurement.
{"material": "amorphous La₅₃Ti₄₇ oxide", "family": "optical oxide films and glasses", "design": {"base": "Ti", "second": "La", "second_percent": 53, "third": null, "third_percent": 0, "fourth": null, "fourth_percent": 0}, "nominal_atomic_percent": {"La": 19.38, "O": 63.44, "Ti": 17.18}, "method": "One cell of this glass, which learned potentials quenched from the melt and DFT then relaxed. One cell's values scatter about the glass's. Springs kept the hot anions from pairing. So fast a quench leaves more disorder than a real glass has, and the composition may really crystallise or unmix. VASP then calculated the cells in r²SCAN+rVV10 at one k-point, without spin. A cell counts as relaxed if no force is over 0.15 eV/Å. A learned potential proposes how the ions follow a strain or a field, and directions in which it slides are pinned. That can leave one cell's modulus a fifth too high. The moduli are Voigt's averages, an upper bound. Neighbours are counted within 1.32 times the cation's usual distance to its three nearest anions, and their means are over the cations. The mean bond length averages each kind of bond's median. The formation energy is from the elements' crystals and molecules, whose runs had their own cutoff and k-meshes, with no correction. The electrons' responses are plain r²SCAN's. The spectrum is of independent electrons on a finer mesh, with the empty bands raised by HSE06's shift. Tauc's line is fitted where α is 30,000 to 200,000 per cm, and no gap is given where it ends well below the cells' lowest transitions. The index is at 633 nm, from ε∞ in a finite field, with that spectrum's dispersion.", "check_against_measurements": {"summary": "Against measurements on dense films and bulk glasses of oxides and oxynitrides, this method's mean error, and its root-mean-square error in a change, were: density 1% low and 5% (45 cases); Young's modulus 18% low and 21% (29 cases); index 1% high and 3% (34 cases); dielectric constant κ 3% low and 37% (76 cases); Tauc gap 13% low and 23% (31 cases, and 1 with no value). Over amorphous materials of all sorts, they were 1% high and 2% for 50 bond lengths, and 1% high and 13% for 53 coordination numbers. No formation energy or thermal conductivity was compared.", "properties": {"density": {"bar": "met", "least_change_taken_as_resolved": "12%"}, "Young's modulus": {"bar": "missed, with an error in a change of 21% (23% among films), against a bar of 11% and 64% for predicting no change", "least_change_taken_as_resolved": "26%"}, "refractive index": {"bar": "missed, with an error in a change of 4.1% among films, against a bar of 3.5% and 19% for predicting no change", "least_change_taken_as_resolved": "7%"}, "dielectric constant κ": {"bar": "missed, with an error in a change of 37% (45% among films), against a bar of 15% and 90% for predicting no change", "least_change_taken_as_resolved": "57%"}, "Tauc gap": {"bar": "missed, with an error in a change of 23%, against a bar of 9% and 39% for predicting no change", "least_change_taken_as_resolved": "26%"}, "mean bond length": {"bar": "missed, with an error in a change of 2.7% among films, against a bar of 2% and 22% for predicting no change", "least_change_taken_as_resolved": "4%"}, "mean coordination number": {"bar": "missed, with an error in a change of 13% (15% among films), against a bar of 10% and 69% for predicting no change", "least_change_taken_as_resolved": "17%"}}}, "known_limit": "In the comparison with measurements, five of nine films with much La or Zr had a calculated κ of 1.6 to 1.8 times the measured one, though two of LaLuO₃ had a third too little. So a rise in κ that comes from adding either may not be real.", "atoms_in_the_cell": {"La": 20, "O": 66, "Ti": 18}, "density_g_per_cm3": 5.29, "youngs_modulus_gpa": 93.894, "mean_coordination": 6.289, "mean_bond_length_angstrom": 2.261, "formation_energy_ev_per_atom": -3.614, "static_dielectric_constant": 23.008, "refractive_index": 2.142, "tauc_gap_ev": 4.653, "bulk_modulus_gpa": 83.477, "shear_modulus_gpa": 35.768, "electronic_dielectric_constant": 4.407, "hse06_gap_between_levels_at_gamma_ev": 4.555, "failures": [], "structure_from_the_learned_potential": {"cubic_cell_side_angstrom": 11.413, "positions_angstrom": {"La": [[10.028, 4.097, 3.035], [0.807, 5.02, 11.148], [10.875, 8.566, 10.241], [10.029, 0.703, 4.023], [3.58, 1.213, 11.146], [1.305, 6.899, 2.878], [8.952, 10.96, 7.773], [2.372, 3.303, 2.918], [6.935, 5.455, 5.166], [4.56, 0.133, 7.618], [1.383, 9.719, 5.244], [3.197, 8.236, 11.265], [7.239, 7.09, 1.786], [7.074, 9.899, 4.607], [10.775, 4.37, 6.776], [3.435, 3.827, 8.422], [6.916, 2.4, 9.45], [7.888, 11.167, 1.014], [0.122, 1.817, 9.797], [6.359, 3.059, 2.317]], "O": [[2.088, 3.292, 10.228], [6.804, 3.017, 4.752], [5.873, 9.597, 6.658], [5.544, 5.335, 1.9], [4.647, 4.446, 5.808], [6.901, 11.162, 9.183], [5.193, 0.548, 5.309], [7.633, 6.185, 9.267], [7.76, 7.502, 4.175], [4.686, 6.078, 8.073], [2.555, 7.673, 4.792], [0.828, 2.562, 7.611], [9.263, 1.182, 10.731], [9.183, 8.566, 6.156], [7.003, 7.076, 6.879], [4.653, 1.916, 9.267], [7.932, 4.928, 2.845], [0.643, 4.844, 2.193], [4.107, 3.275, 1.042], [5.191, 6.846, 11.163], [8.246, 4.236, 6.779], [2.836, 5.863, 0.704], [3.172, 8.216, 2.2], [1.332, 3.047, 5.058], [4.427, 2.356, 3.775], [5.819, 8.207, 8.997], [9.927, 6.366, 8.035], [10.116, 6.32, 10.893], [0.483, 8.231, 1.048], [8.79, 8.861, 8.91], [11.14, 10.964, 8.776], [8.785, 2.093, 2.161], [2.104, 5.806, 6.825], [1.221, 0.66, 0.213], [0.364, 1.887, 2.681], [8.28, 4.01, 10.725], [2.963, 0.709, 2.356], [4.584, 10.277, 10.563], [8.848, 1.867, 7.863], [8.893, 10.186, 3.024], [10.685, 3.262, 0.427], [9.667, 2.816, 5.125], [11.189, 8.42, 4.069], [8.3, 0.372, 5.638], [0.33, 0.454, 5.539], [2.299, 0.543, 9.221], [0.263, 10.534, 2.787], [3.706, 10.128, 4.181], [6.824, 1.849, 0.325], [5.769, 8.602, 2.984], [5.998, 0.176, 2.724], [6.225, 2.188, 7.07], [10.093, 5.864, 4.871], [3.508, 8.443, 7.595], [10.642, 4.161, 9.185], [0.841, 8.669, 7.45], [5.217, 4.516, 10.143], [3.467, 2.131, 6.627], [1.766, 6.736, 9.565], [9.609, 7.486, 2.421], [2.951, 5.339, 3.87], [7.029, 9.194, 0.152], [9.842, 9.805, 0.517], [1.705, 9.375, 9.923], [2.365, 11.059, 6.865], [4.915, 7.153, 5.275]], "Ti": [[9.59, 7.548, 4.483], [8.6, 7.546, 7.69], [9.277, 5.301, 9.714], [10.49, 9.107, 2.057], [4.126, 8.415, 3.701], [6.212, 9.671, 10.04], [1.57, 1.717, 6.228], [3.423, 5.944, 5.443], [1.483, 10.52, 8.524], [4.485, 0.414, 3.608], [1.167, 0.467, 1.958], [4.453, 5.05, 0.499], [2.048, 7.392, 7.9], [8.121, 2.469, 6.252], [5.133, 2.583, 5.586], [5.804, 6.225, 9.506], [5.305, 7.966, 7.133], [9.038, 2.611, 0.347]]}}, "structure_relaxed_by_dft": {"cubic_cell_side_angstrom": 11.381, "positions_angstrom": {"La": [[10.01, 4.08, 3.045], [0.803, 5.023, 11.121], [10.86, 8.528, 10.187], [10.011, 0.698, 4.014], [3.559, 1.244, 11.101], [1.315, 6.871, 2.868], [8.916, 10.922, 7.753], [2.369, 3.289, 2.893], [6.932, 5.436, 5.156], [4.552, 0.131, 7.604], [1.397, 9.686, 5.222], [3.172, 8.229, 11.253], [7.222, 7.074, 1.779], [7.049, 9.899, 4.591], [10.755, 4.364, 6.758], [3.41, 3.818, 8.371], [6.908, 2.388, 9.413], [7.863, 11.134, 1.002], [0.095, 1.831, 9.751], [6.345, 3.052, 2.307]], "O": [[2.084, 3.303, 10.207], [6.802, 3.0, 4.742], [5.901, 9.575, 6.666], [5.529, 5.336, 1.901], [4.648, 4.416, 5.802], [6.875, 11.135, 9.188], [5.193, 0.534, 5.289], [7.606, 6.185, 9.265], [7.732, 7.48, 4.16], [4.648, 6.061, 8.044], [2.56, 7.641, 4.791], [0.856, 2.599, 7.587], [9.236, 1.183, 10.702], [9.134, 8.566, 6.142], [6.98, 7.036, 6.884], [4.639, 1.923, 9.228], [7.917, 4.899, 2.805], [0.643, 4.818, 2.195], [4.094, 3.267, 1.05], [5.152, 6.832, 11.13], [8.222, 4.216, 6.797], [2.822, 5.862, 0.735], [3.144, 8.227, 2.203], [1.316, 3.023, 5.029], [4.421, 2.342, 3.759], [5.771, 8.187, 8.976], [9.914, 6.368, 8.024], [10.083, 6.309, 10.868], [0.494, 8.209, 1.029], [8.759, 8.842, 8.9], [11.094, 10.933, 8.75], [8.77, 2.064, 2.171], [2.079, 5.761, 6.808], [1.202, 0.662, 0.193], [0.372, 1.868, 2.663], [8.255, 4.001, 10.696], [2.961, 0.698, 2.325], [4.541, 10.265, 10.531], [8.851, 1.851, 7.856], [8.873, 10.148, 3.01], [10.656, 3.255, 0.428], [9.649, 2.815, 5.123], [11.17, 8.39, 4.057], [8.274, 0.384, 5.617], [0.311, 0.436, 5.56], [2.273, 0.575, 9.168], [0.257, 10.498, 2.778], [3.713, 10.1, 4.18], [6.814, 1.845, 0.333], [5.753, 8.572, 2.968], [5.999, 0.178, 2.706], [6.225, 2.144, 7.056], [10.035, 5.845, 4.873], [3.489, 8.412, 7.537], [10.615, 4.151, 9.161], [0.814, 8.626, 7.413], [5.209, 4.503, 10.121], [3.462, 2.121, 6.594], [1.73, 6.737, 9.55], [9.591, 7.449, 2.421], [2.955, 5.304, 3.864], [6.984, 9.153, 0.166], [9.805, 9.755, 0.498], [1.711, 9.363, 9.867], [2.372, 11.017, 6.833], [4.919, 7.125, 5.267]], "Ti": [[9.563, 7.534, 4.467], [8.581, 7.542, 7.666], [9.249, 5.297, 9.68], [10.466, 9.076, 2.036], [4.119, 8.39, 3.698], [6.171, 9.641, 10.025], [1.568, 1.712, 6.212], [3.424, 5.911, 5.438], [1.469, 10.512, 8.488], [4.484, 0.416, 3.587], [1.169, 0.448, 1.937], [4.439, 5.048, 0.501], [2.025, 7.363, 7.867], [8.109, 2.448, 6.237], [5.136, 2.559, 5.568], [5.776, 6.207, 9.476], [5.287, 7.944, 7.099], [9.007, 2.608, 0.356]]}}, "run_times": ["melt and quench on the learned potential PET-MAD-S 1.6 (with VASP's single points, to correct its pressure), 5 runs (101 to 104 atoms): 7,228 to 13,974 s each on 4 vCPUs (AMD EPYC).", "r²SCAN+rVV10 relaxation in VASP, 6 runs (96 to 104 atoms): 548 to 1,633 s each on 16 vCPUs (AMD EPYC, Intel Xeon).", "r²SCAN response to a field in VASP, 4 runs (101 to 104 atoms): 1,892 to 3,239 s each on 16 vCPUs (AMD EPYC, Intel Xeon).", "r²SCAN+rVV10 force constants in VASP, 4 runs (101 to 104 atoms): 1,033 to 2,162 s each on 16 vCPUs (AMD EPYC, Intel Xeon).", "r²SCAN+rVV10 elastic constants in VASP, 6 runs (96 to 104 atoms): 1,352 to 4,797 s each on 16 vCPUs (AMD EPYC, Intel Xeon).", "HSE06 levels in VASP, 4 runs (101 to 104 atoms): 408 to 583 s each on 16 vCPUs (AMD EPYC).", "r²SCAN optical spectrum in VASP, 4 runs (101 to 104 atoms): 1,147 to 2,322 s each on 16 vCPUs (AMD EPYC).", "melt and quench on the learned potential PET-MAD-S 1.6 (96 atoms): 8,817 s on 4 vCPUs (AMD EPYC)."]}